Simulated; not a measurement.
{"material": "amorphous SiO₂/largely crystalline HfO₂ with an oxide layer of 75% Sn and 25% Sc", "family": "dipole layers between amorphous silica and largely crystalline hafnia", "design": {"dopant": "Sc", "codopant": "Sn", "share": 75}, "added_cations_1e14_per_cm2": {"Sc": 1.81, "Sn": 5.44}, "method": "Learned potentials made this structure. NEP89 quenched the two films, and PET-MAD relaxed them, and then, with every mass set to 25 u, melted the middle of the stack at 5000 K, held it at 3200 K for 4.5 ps, cooled it to 1400 K in 9 ps and then to 100 K, and relaxed it. r²SCAN at 500 eV (PAW, Γ point, dipole correction) then relaxed it for up to 12 steps, towards 0.12 eV/Å. Atoms tagged 0 stayed where the potentials put them, and those tagged 2 moved as one body. The undoped stacks' and crystalline oxides' values were calculated beforehand in the DFT code, with the same PAW files. A threshold shift is the vacuum step of a blank, which is the same stack with a layer of HfO₂, less this stack's.", "check_against_measurements": "This method missed its check: for six elements, differences between mean shifts were 0.32 V off, where 0.25 was allowed and predicting no change gives 0.44. That supports a large change's direction, and not its size. The other quantities are unchecked. Measured with Sc alone, in other stacks: −0.05 V for a whole film of its oxide, with fixed charge taken out (Adachi et al., ECS Transactions 11(4), 157, 2007). No measured shift was compared for Sn.", "limits": "There is no silicon channel, gate metal or fixed charge, and the layer was put at the interface by hand. The potentials have no explicit long-range electrostatics. PET-MAD's energies favour large dipoles more than r²SCAN's do, so it probably exaggerates differences between layers. The slab's free faces can set its gap. The melt's height is fixed by an assumed volume for each oxide, which the added thickness mostly repeats.", "note": "This is one small glass. Its step scatters from glass to glass by 0.6 to 1.2 V, depending on the layer, so only the mean of many is a prediction. A state's shares are as the DFT code divides it among the atoms, and another division would give other shares.", "zero_of_the_shifts": "The blank only adds HfO₂ to HfO₂, which should shift nothing, yet its vacuum step lies 0.26 ± 0.05 V from that of the stack with no layer, for an unknown cause. So the zero of these shifts is unsure by about that much, and those from the blank were mostly more negative than the measured ones. This layer's mean shift is negative from the blank and positive from the stack with no layer, so the calculation doesn't show which way it moves a threshold.", "threshold_shift_of_all_cells_V": {"mean": -0.063, "standard_error": 0.071, "cells": 120, "mean_from_the_stack_with_no_layer": 0.221}, "r2SCAN": {"vacuum_step_hafnia_less_silica_eV": -1.151, "slab_gap_eV": 3.016, "highest_filled_state_shares": {"O": 0.94, "Si": 0.0, "Hf": 0.06, "Sn": 0.0, "Sc": 0.0}, "lowest_empty_state_shares": {"O": 0.6, "Si": 0.02, "Hf": 0.05, "Sn": 0.31, "Sc": 0.02}, "threshold_shift_V": -0.42, "largest_force_left_eV_per_angstrom": 0.102, "dopants": {"Sc": {"effective_coordination_number": 4.14, "oxygen_bond_angstrom": 1.993, "share_of_its_oxygens_on_Si": 0.4, "share_of_its_oxygens_on_Hf": 0.4}, "Sn": {"effective_coordination_number": 5.0, "oxygen_bond_angstrom": 2.023, "share_of_its_oxygens_on_Si": 0.4, "share_of_its_oxygens_on_Hf": 0.44}}, "Si_O_Si_bridges": 42, "oxygens_on_one_Si": 12, "O_O_bonds": 0}, "structure_from_the_learned_potentials": {"cell_angstrom": [10.5, 10.5, 29.0], "elements": "O Si Si O O Si Si O O Si O O O O O O Si Si O O O O O Si O O O O O Si O O Si Si Si O O O O O Si O Si O O Si O Si O O O O O O Si Si Si O Si O Si O O O O O Si Si Si O O O O O O O Hf O O Hf Hf O Hf O Hf O O Hf O O O Hf O O Hf O Hf O O Hf O O O O Hf O O O Hf Hf O O O Hf O Hf O Hf O O O Hf O Hf O Hf O O O Hf O O Hf O O Hf O Hf O O O Hf O O Sn O O Sn O O O O O Sn O O O O O O Sc O O Sn Sn Sn Sc", "tags": "01110110100100100000110011110000010110001101001101000110001101001101100012212112121121211212222111121122221221122221211121122112121112212211212211111111111111111111111", "positions_angstrom": [[3.617, 1.126, 7.311], [1.508, 1.669, 10.794], [8.581, 0.302, 11.999], [8.393, 0.878, 10.455], [2.63, 7.328, 5.484], [7.192, 5.624, 11.46], [5.023, 3.518, 11.403], [6.095, 4.151, 5.721], [7.735, 6.7, 12.542], [1.507, 3.139, 6.107], [9.418, 0.23, 5.938], [2.103, 8.239, 10.035], [2.141, 4.634, 5.868], [0.182, 6.115, 5.93], [5.875, 2.918, 10.153], [10.441, 2.784, 5.775], [6.279, 2.517, 5.912], [1.749, 6.162, 6.26], [7.219, 9.412, 6.79], [8.988, 1.961, 7.861], [4.797, 2.335, 12.559], [9.905, 0.966, 12.675], [2.459, 2.173, 5.21], [8.832, 9.543, 6.891], [6.225, 4.423, 12.144], [4.495, 8.219, 11.055], [9.845, 7.226, 11.099], [2.58, 9.116, 12.629], [9.32, 8.074, 6.495], [2.61, 7.685, 8.58], [4.846, 8.746, 6.251], [6.202, 2.205, 7.51], [6.778, 5.261, 6.712], [9.059, 7.698, 12.451], [9.443, 6.507, 6.866], [0.37, 0.983, 9.848], [7.295, 0.652, 12.993], [1.699, 2.822, 7.702], [9.465, 6.393, 8.498], [7.808, 2.2, 5.46], [3.303, 1.994, 13.306], [6.141, 6.286, 10.429], [3.26, 8.761, 6.028], [0.688, 5.283, 10.073], [5.09, 1.649, 5.195], [9.194, 1.832, 6.236], [2.8, 1.722, 9.822], [2.912, 8.049, 11.473], [9.324, 9.931, 8.389], [8.481, 5.081, 10.613], [3.969, 6.852, 8.894], [2.619, 8.9, 7.505], [6.53, 4.688, 8.212], [2.932, 3.455, 13.897], [6.562, 10.335, 14.272], [3.077, 2.262, 8.338], [6.088, 8.315, 7.157], [6.265, 6.781, 6.667], [9.754, 5.992, 10.044], [8.445, 3.406, 13.465], [3.602, 1.123, 5.68], [3.62, 4.186, 11.1], [8.343, 5.433, 6.367], [1.749, 6.509, 7.868], [8.577, 9.2, 12.05], [2.634, 6.601, 12.124], [5.746, 3.326, 8.589], [9.385, 0.881, 9.13], [5.179, 7.42, 9.833], [5.972, 8.356, 8.79], [3.092, 10.142, 5.177], [4.138, 3.494, 8.438], [0.706, 4.718, 13.283], [0.313, 7.92, 21.799], [0.362, 9.671, 23.754], [1.664, 9.386, 19.846], [1.728, 9.67, 22.279], [3.804, 7.991, 18.434], [6.288, 4.694, 17.921], [6.977, 2.663, 22.297], [0.159, 7.998, 19.682], [5.565, 0.918, 21.809], [8.083, 2.558, 18.449], [6.781, 6.128, 20.066], [9.568, 4.414, 23.389], [10.108, 9.558, 16.22], [8.42, 9.667, 23.819], [0.027, 4.271, 19.6], [2.276, 1.323, 12.221], [8.088, 4.413, 22.011], [1.98, 8.629, 15.595], [6.977, 6.164, 22.297], [3.163, 9.668, 23.813], [8.422, 6.167, 23.819], [1.728, 2.669, 22.276], [9.506, 6.196, 19.546], [5.513, 7.812, 19.62], [4.184, 2.665, 19.935], [0.512, 2.64, 15.073], [6.98, 9.665, 22.293], [1.496, 6.117, 20.092], [6.2, 9.675, 20.11], [5.607, 2.663, 23.77], [5.561, 4.413, 21.811], [1.726, 6.17, 22.279], [2.843, 7.92, 21.995], [4.039, 9.695, 16.367], [8.091, 7.915, 22.006], [9.567, 7.916, 23.389], [5.277, 4.45, 19.769], [9.412, 2.646, 19.813], [5.562, 7.909, 21.81], [8.421, 2.663, 23.823], [9.569, 0.916, 23.388], [5.607, 6.162, 23.77], [2.454, 9.45, 17.876], [0.311, 4.418, 21.798], [5.4, 1.029, 19.75], [6.3, 1.299, 17.92], [8.873, 1.059, 17.351], [0.364, 2.669, 23.755], [4.813, 0.978, 16.558], [6.723, 2.709, 20.074], [4.31, 4.417, 23.391], [5.606, 9.666, 23.76], [2.689, 6.19, 18.518], [4.217, 6.171, 19.98], [2.845, 0.917, 21.993], [6.796, 7.87, 18.057], [4.31, 7.916, 23.391], [8.905, 4.29, 17.927], [7.424, 9.631, 15.421], [2.594, 2.564, 18.585], [2.841, 4.422, 21.995], [0.363, 6.167, 23.756], [8.309, 9.279, 17.241], [0.316, 0.923, 21.797], [4.311, 0.916, 23.39], [1.583, 0.932, 17.558], [1.525, 2.846, 20.188], [8.094, 0.916, 22.003], [8.012, 6.114, 18.227], [3.164, 2.668, 23.806], [3.164, 6.17, 23.81], [0.155, 7.665, 15.642], [0.791, 3.049, 11.334], [3.418, 0.911, 14.501], [3.415, 9.37, 14.4], [0.422, 5.747, 15.886], [3.846, 0.508, 18.556], [3.169, 5.503, 16.08], [5.331, 9.413, 13.798], [3.774, 4.439, 18.341], [10.251, 2.883, 13.169], [1.329, 4.15, 18.024], [6.071, 1.255, 15.006], [9.922, 7.71, 13.786], [9.207, 9.095, 19.033], [6.039, 4.132, 15.098], [1.233, 7.682, 17.907], [0.054, 1.007, 16.344], [8.935, 7.337, 16.824], [3.778, 2.636, 16.666], [1.832, 4.907, 11.608], [1.641, 4.438, 15.164], [4.786, 4.412, 16.5], [6.657, 2.898, 13.783]]}, "structure_after_r2SCAN": {"cell_angstrom": [10.5, 10.5, 29.0], "elements": "O Si Si O O Si Si O O Si O O O O O O Si Si O O O O O Si O O O O O Si O O Si Si Si O O O O O Si O Si O O Si O Si O O O O O O Si Si Si O Si O Si O O O O O Si Si Si O O O O O O O Hf O O Hf Hf O Hf O Hf O O Hf O O O Hf O O Hf O Hf O O Hf O O O O Hf O O O Hf Hf O O O Hf O Hf O Hf O O O Hf O Hf O Hf O O O Hf O O Hf O O Hf O Hf O O O Hf O O Sn O O Sn O O O O O Sn O O O O O O Sc O O Sn Sn Sn Sc", "tags": "01110110100100100000110011110000010110001101001101000110001101001101100012212112121121211212222111121122221221122221211121122112121112212211212211111111111111111111111", "positions_angstrom": [[3.617, 1.126, 7.311], [1.449, 1.753, 10.747], [8.452, 0.431, 11.894], [8.316, 0.954, 10.345], [2.63, 7.328, 5.484], [7.199, 5.695, 11.45], [4.958, 3.646, 11.332], [6.095, 4.151, 5.721], [7.688, 6.797, 12.53], [1.507, 3.139, 6.107], [9.418, 0.23, 5.938], [2.07, 8.232, 10.009], [2.141, 4.634, 5.868], [0.182, 6.115, 5.93], [5.847, 2.949, 10.158], [10.441, 2.784, 5.775], [6.279, 2.517, 5.912], [1.749, 6.162, 6.26], [7.219, 9.412, 6.79], [8.988, 1.961, 7.861], [4.655, 2.502, 12.501], [9.75, 1.107, 12.591], [2.459, 2.173, 5.21], [8.832, 9.543, 6.891], [6.18, 4.516, 12.072], [4.464, 8.235, 11.036], [9.674, 7.437, 10.957], [2.471, 9.27, 12.454], [9.32, 8.074, 6.495], [2.61, 7.685, 8.58], [4.846, 8.746, 6.251], [6.202, 2.205, 7.51], [6.778, 5.261, 6.712], [8.955, 7.852, 12.349], [9.443, 6.507, 6.866], [0.331, 1.01, 9.838], [7.127, 0.866, 12.776], [1.699, 2.822, 7.702], [9.465, 6.393, 8.498], [7.808, 2.2, 5.46], [3.158, 2.195, 13.217], [6.174, 6.335, 10.386], [3.26, 8.761, 6.028], [0.72, 5.494, 10.203], [5.09, 1.649, 5.195], [9.194, 1.832, 6.236], [2.775, 1.742, 9.82], [2.875, 8.096, 11.437], [9.324, 9.931, 8.389], [8.52, 5.136, 10.666], [3.969, 6.852, 8.894], [2.619, 8.9, 7.505], [6.53, 4.688, 8.212], [2.701, 3.661, 13.737], [6.414, 10.499, 14.021], [3.077, 2.262, 8.338], [6.088, 8.315, 7.157], [6.265, 6.781, 6.667], [9.752, 6.094, 10.06], [8.335, 3.592, 13.406], [3.602, 1.123, 5.68], [3.587, 4.359, 10.998], [8.343, 5.433, 6.367], [1.749, 6.509, 7.868], [8.385, 9.338, 12.025], [2.628, 6.713, 12.225], [5.746, 3.326, 8.589], [9.369, 0.892, 9.095], [5.168, 7.438, 9.828], [5.972, 8.356, 8.79], [3.092, 10.142, 5.177], [4.138, 3.494, 8.438], [0.51, 4.863, 13.247], [0.128, 8.094, 21.427], [0.177, 9.845, 23.382], [1.464, 9.54, 19.516], [1.543, 9.844, 21.907], [3.656, 8.228, 18.15], [6.022, 4.891, 17.599], [6.792, 2.837, 21.926], [-0.042, 8.146, 19.342], [5.38, 1.092, 21.437], [7.878, 2.718, 18.111], [6.612, 6.304, 19.712], [9.383, 4.588, 23.018], [9.912, 9.7, 16.004], [8.235, 9.841, 23.447], [-0.157, 4.414, 19.151], [2.155, 1.422, 12.193], [7.903, 4.587, 21.639], [1.818, 8.896, 15.394], [6.792, 6.338, 21.925], [2.978, 9.842, 23.442], [8.237, 6.341, 23.447], [1.542, 2.843, 21.904], [9.33, 6.326, 19.154], [5.369, 7.993, 19.287], [4.002, 2.812, 19.614], [0.332, 2.698, 14.849], [6.795, 9.839, 21.921], [1.31, 6.236, 19.673], [6.059, 9.859, 19.739], [5.422, 2.837, 23.398], [5.376, 4.586, 21.439], [1.541, 6.344, 21.907], [2.658, 8.094, 21.623], [3.979, 9.81, 16.117], [7.906, 8.089, 21.634], [9.382, 8.09, 23.017], [5.038, 4.604, 19.435], [9.21, 2.856, 19.477], [5.377, 8.083, 21.439], [8.236, 2.837, 23.451], [9.384, 1.09, 23.016], [5.422, 6.335, 23.398], [2.266, 9.63, 17.548], [0.126, 4.592, 21.426], [5.229, 1.205, 19.409], [6.116, 1.487, 17.59], [8.661, 1.189, 17.071], [0.179, 2.843, 23.383], [4.614, 1.154, 16.265], [6.533, 2.89, 19.721], [4.125, 4.591, 23.02], [5.421, 9.839, 23.388], [2.594, 6.466, 18.192], [4.063, 6.371, 19.643], [2.66, 1.091, 21.621], [6.592, 8.037, 17.699], [4.125, 8.09, 23.02], [8.667, 4.435, 17.528], [7.298, 9.748, 15.109], [2.422, 2.626, 18.246], [2.656, 4.596, 21.623], [0.178, 6.341, 23.384], [8.085, 9.443, 16.97], [0.131, 1.097, 21.425], [4.126, 1.09, 23.018], [1.414, 1.019, 17.232], [1.338, 3.094, 19.784], [7.908, 1.09, 21.631], [7.807, 6.269, 17.871], [2.979, 2.842, 23.434], [2.979, 6.344, 23.439], [0.024, 7.841, 15.473], [0.749, 3.163, 11.231], [3.291, 1.103, 14.403], [3.286, 9.553, 14.199], [0.196, 5.943, 15.79], [3.656, 0.699, 18.232], [2.914, 5.753, 15.907], [5.161, 9.634, 13.52], [3.451, 4.602, 18.094], [10.102, 3.046, 12.981], [1.02, 3.942, 17.385], [5.965, 1.396, 14.818], [9.937, 7.888, 13.591], [8.989, 9.239, 18.765], [5.784, 4.305, 14.846], [1.053, 7.874, 17.574], [-0.157, 1.121, 16.07], [8.728, 7.515, 16.534], [3.588, 2.84, 16.385], [1.838, 4.997, 11.736], [1.315, 4.48, 15.253], [4.524, 4.63, 16.218], [6.558, 3.032, 13.654]]}, "run_times": ["melt and quench of 2 cells with the learned potential PET-MAD, 64 runs (167 atoms): 2,119 to 5,516 s each on 4 vCPUs (AMD EPYC, Intel Xeon).", "r²SCAN relaxation, 127 runs (167 atoms): 116 to 1,240 s each on 16 vCPUs (AMD EPYC, Intel Xeon).", "HSE06 single point, 4 runs (167 atoms): 439 to 842 s each on 16 vCPUs (AMD EPYC, Intel Xeon)."]}